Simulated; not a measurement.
{"formula": "Sc4Rh", "space_group": "I4/m", "property": "a calculation that gave no result", "of": {"calculation": "magnetocrystalline anisotropy", "settings": {"functional": "r2SCAN", "self-consistent": false}}, "method": {"name": "magnetocrystalline anisotropy, for the crystal as relaxed in r²SCAN", "program": "dft"}, "caution": "The crystal's structure or ground state is in some doubt; see the notes after the results.", "structure": {"cell": {"a": 8.063, "c": 3.322}, "sites": [["Sc", "8h", 0.2361, 0.422, 0], ["Rh", "2a", 0, 0, 0]], "relaxed_in": "r²SCAN", "starting_structure": "a calculated one from the Alexandria database"}, "ground_state": {"method": "r²SCAN", "program": "dft", "energy_above_hull_meV_per_atom": 46, "magnetic_order": "antiferromagnetic"}, "notes_on_the_results": {"notes": ["The anisotropy is not settled, since the spins' response to spin–orbit coupling could not be solved.", "The remaining notes are on the crystal's structure and ground state.", "Only some starts reach its moments, and DFT often gives such a metal moments that the real one lacks, so this one's may not be real."]}, "run_times": {"this_calculation": ["r²SCAN single point with force-theorem magnetic anisotropy, stopped by an error (10 atoms, 216 k-points, spin-polarised): 33 s on 16 vCPUs (AMD EPYC)."]}}